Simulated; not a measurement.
{"material": "amorphous LaPO₄ on GaN", "family": "amorphous insulators on GaN and silicon carbide", "design": {"channel": "GaN", "host": "P", "guest": "La", "share": 0.5, "nitrogen": 0}, "what": "one cell of amorphous LaPO₄", "formula": "La17O68P17", "method": "Quenched from the melt with the learned potential PET-MAD, which also gave the vibrations, and relaxed with its cell in r²SCAN (our DFT code). The gap with vibrations is from one snapshot, so its difference from the gap at rest is noisy. A gap is at Γ. It passes over one filled level for every 20 anions, and up to as many empty ones that are spread over fewer than ten atoms. The optical permittivity is from r²SCAN in VASP.", "check_against_measurements": {"summary": "Barriers for holes were compared with 18 photoemission values from three groups, mostly of simple oxides on GaN. A change of insulator within one group's values was 0.63 eV off, against 1.03 eV for predicting no change, but among the metal oxides alone it was hardly better than predicting no change. Barriers for electrons failed the same check (1.6 eV off, no better than no change), and oxynitrides, the interface's own dipole and the other properties are unchecked.", "properties": {"barrier for holes": {"bar": "missed, with an error in a change of 0.63 eV, where 0.5 was allowed and predicting no change gives 1.03", "least_change_taken_as_resolved": "0.65 eV"}}, "failed": {"barrier for electrons": "an error in a change of 1.63 eV, against a bar of 0.50 and 1.60 for predicting no change"}}, "known_limit": "Against 12 measured cases on GaN and SiC, ten of this method's conduction edges were within about 0.8 eV, as often high as low. MgO's was about 3 eV too low, and that of an oxide of Al and Ti 1.5 eV too high. So a change in the barrier for electrons between insulators was no better than predicting none.", "caveats": ["By our own rule, a cell is partly crystallised if its cations' strongest Bragg peak is over half a perfect crystal's. Glassy ones have 0.15 to 0.4 of it, and some lie between.", "The hybrid's gaps of these glasses can miss those of real films by about 2 eV either way. Silica's is 9.9 eV against a measured 8.9 (Afanas'ev and Stesmans, 2000), and MgO's barriers on GaN are 2.3 eV for holes and 0.1 for electrons, against a measured 1.2 and 2.8 (Supardan and colleagues, 2019)."], "quench_ps": 14.1, "partly_crystallised": false, "density_g_cm3": 4.381, "optical_permittivity_zz": 3.085, "gap_ev": {"r2scan": 5.113, "hse06": 6.537, "dielectric_dependent_pbe0": 8.042, "dielectric_dependent_pbe0_with_vibrations": 7.618}, "cations": {"La": {"anions_around": 7.647, "median_bond_angstrom": 2.537}, "P": {"anions_around": 4.0, "median_bond_angstrom": 1.537}}, "largest_force_left_ev_angstrom": 0.203, "structure_from_learned_potential": {"lattice_angstrom": [[11.515, 0.0, 0.0], [0.0, 11.515, 0.0], [0.0, 0.0, 11.515]], "sites_fractional": [["O", 0.3798, 0.4879, 0.932], ["La", 0.8302, 0.9307, 0.178], ["La", 0.2077, 0.4568, 0.5045], ["La", 0.8012, 0.9644, 0.6981], ["O", 0.5979, 0.6049, 0.2761], ["O", 0.2323, 0.8052, 0.7532], ["O", 0.2214, 0.4438, 0.7291], ["La", 0.6224, 0.369, 0.2494], ["La", 0.7451, 0.6955, 0.4129], ["P", 0.6502, 0.0687, 0.9591], ["O", 0.8158, 0.3358, 0.9208], ["O", 0.3413, 0.6158, 0.1112], ["La", 0.4341, 0.2955, 0.0058], ["P", 0.9421, 0.4711, 0.5195], ["O", 0.6451, 0.4017, 0.0473], ["O", 0.7714, 0.0885, 0.0087], ["O", 0.8284, 0.315, 0.2714], ["O", 0.5763, 0.6867, 0.0714], ["P", 0.5906, 0.7944, 0.6144], ["O", 0.5931, 0.4721, 0.6208], ["P", 0.5792, 0.7148, 0.1997], ["La", 0.0753, 0.7612, 0.6356], ["O", 0.4024, 0.3987, 0.5648], ["O", 0.2704, 0.9702, 0.1494], ["O", 0.9856, 0.9354, 0.6251], ["O", 0.747, 0.0904, 0.5335], ["O", 0.0234, 0.4248, 0.4252], ["O", 0.2353, 0.301, 0.0448], ["O", 0.1268, 0.0836, 0.0397], ["La", 0.5714, 0.802, 0.9073], ["O", 0.0326, 0.3826, 0.0534], ["O", 0.92, 0.7271, 0.317], ["P", 0.3104, 0.0687, 0.4499], ["O", 0.9882, 0.7348, 0.8505], ["O", 0.5844, 0.1787, 0.9222], ["O", 0.2237, 0.9172, 0.94], ["O", 0.3494, 0.9465, 0.408], ["La", 0.9582, 0.1817, 0.9368], ["O", 0.2457, 0.0251, 0.747], ["O", 0.4095, 0.9146, 0.8274], ["O", 0.7552, 0.1194, 0.3124], ["O", 0.5386, 0.7483, 0.5001], ["P", 0.8734, 0.1955, 0.2936], ["O", 0.2883, 0.6335, 0.5698], ["O", 0.78, 0.8033, 0.8571], ["O", 0.5887, 0.0181, 0.3908], ["La", 0.4677, 0.0319, 0.2229], ["O", 0.6875, 0.7926, 0.225], ["O", 0.5715, 0.9224, 0.6391], ["La", 0.3466, 0.7472, 0.4098], ["O", 0.0997, 0.7046, 0.1984], ["O", 0.4047, 0.4211, 0.186], ["P", 0.5321, 0.367, 0.5635], ["O", 0.724, 0.7761, 0.6038], ["O", 0.4728, 0.785, 0.2405], ["O", 0.3835, 0.112, 0.5481], ["O", 0.3075, 0.5597, 0.323], ["O", 0.1961, 0.2701, 0.6111], ["O", 0.0152, 0.5664, 0.5839], ["La", 0.4102, 0.5573, 0.716], ["O", 0.7872, 0.9241, 0.3953], ["O", 0.1196, 0.7694, 0.4081], ["O", 0.1089, 0.2589, 0.8028], ["O", 0.1214, 0.2848, 0.2317], ["O", 0.9038, 0.7963, 0.0386], ["P", 0.3159, 0.5148, 0.2004], ["P", 0.1416, 0.3499, 0.1203], ["P", 0.244, 0.022, 0.029], ["P", 0.0442, 0.7731, 0.297], ["O", 0.1885, 0.4773, 0.165], ["O", 0.5752, 0.3417, 0.4419], ["La", 0.0105, 0.6046, 0.0377], ["P", 0.2771, 0.9143, 0.8103], ["O", 0.9353, 0.9498, 0.8833], ["La", 0.4556, 0.0982, 0.7305], ["O", 0.5898, 0.9848, 0.0472], ["La", 0.7521, 0.3321, 0.7189], ["O", 0.3326, 0.2667, 0.7912], ["O", 0.1782, 0.061, 0.4747], ["La", 0.1242, 0.0859, 0.2668], ["O", 0.3487, 0.0925, 0.9915], ["O", 0.5428, 0.7199, 0.7155], ["P", 0.3226, 0.601, 0.9713], ["O", 0.6486, 0.9999, 0.8429], ["O", 0.5627, 0.2631, 0.6455], ["O", 0.5241, 0.2138, 0.173], ["O", 0.9161, 0.3691, 0.6048], ["O", 0.8194, 0.5331, 0.0173], ["O", 0.6816, 0.4822, 0.8484], ["P", 0.9035, 0.8227, 0.9056], ["O", 0.9546, 0.1701, 0.395], ["O", 0.3878, 0.6969, 0.9104], ["O", 0.9258, 0.1327, 0.1861], ["P", 0.7398, 0.4427, 0.962], ["P", 0.2163, 0.3099, 0.7403], ["La", 0.0302, 0.1453, 0.6056], ["O", 0.1938, 0.6042, 0.9508], ["O", 0.876, 0.1588, 0.7488], ["O", 0.8278, 0.522, 0.4755], ["O", 0.322, 0.1439, 0.3386], ["O", 0.0239, 0.9022, 0.2582], ["P", 0.715, 0.0336, 0.4196]]}, "structure_after_r2scan": {"lattice_angstrom": [[11.16, 0.044, -0.497], [0.044, 11.756, 0.627], [-0.497, 0.627, 11.543]], "sites_fractional": [["O", 0.3582, 0.4941, 0.9363], ["La", 0.8158, 0.9369, 0.1061], ["La", 0.2507, 0.4354, 0.4827], ["La", 0.763, 0.044, 0.7178], ["O", 0.6124, 0.622, 0.2605], ["O", 0.1643, 0.8426, 0.7468], ["O", 0.2208, 0.4775, 0.6947], ["La", 0.6417, 0.3823, 0.2636], ["La", 0.769, 0.6796, 0.4184], ["P", 0.6219, 0.0987, 0.9376], ["O", 0.8193, 0.3488, 0.9263], ["O", 0.3432, 0.6346, 0.0865], ["La", 0.42, 0.3059, 0.0296], ["P", 0.9187, 0.4513, 0.471], ["O", 0.6435, 0.3969, 0.0501], ["O", 0.7587, 0.1077, 0.937], ["O", 0.8123, 0.2656, 0.2512], ["O", 0.5827, 0.749, 0.0615], ["P", 0.6439, 0.7651, 0.6277], ["O", 0.6171, 0.4553, 0.597], ["P", 0.5943, 0.7428, 0.1938], ["La", 0.9866, 0.8015, 0.6309], ["O", 0.4319, 0.3423, 0.6194], ["O", 0.2946, 0.9661, 0.1422], ["O", 0.941, 0.9742, 0.6575], ["O", 0.7831, 0.0924, 0.5019], ["O", 0.0466, 0.4697, 0.4408], ["O", 0.2348, 0.2657, 0.1241], ["O", 0.1266, 0.0764, 0.0382], ["La", 0.5385, 0.8256, 0.864], ["O", 0.0344, 0.3668, 0.1221], ["O", 0.9866, 0.73, 0.4181], ["P", 0.3068, 0.0016, 0.4959], ["O", 0.9464, 0.7522, 0.8334], ["O", 0.5533, 0.2116, 0.9174], ["O", 0.2183, 0.9219, 0.9398], ["O", 0.3417, 0.8805, 0.5458], ["La", 0.9702, 0.2027, 0.9394], ["O", 0.1801, 0.0597, 0.7551], ["O", 0.3631, 0.9413, 0.79], ["O", 0.7833, 0.0523, 0.2908], ["O", 0.5892, 0.7434, 0.5046], ["P", 0.8782, 0.1547, 0.2643], ["O", 0.3631, 0.5871, 0.5424], ["O", 0.7536, 0.8562, 0.8744], ["O", 0.6151, 0.9846, 0.4026], ["La", 0.4957, 0.0339, 0.2313], ["O", 0.7115, 0.8079, 0.2329], ["O", 0.6321, 0.8883, 0.6551], ["La", 0.3822, 0.7457, 0.4154], ["O", 0.0467, 0.6718, 0.2271], ["O", 0.4329, 0.4461, 0.1836], ["P", 0.5587, 0.3405, 0.5705], ["O", 0.7748, 0.7226, 0.632], ["O", 0.4897, 0.8054, 0.2401], ["O", 0.3677, 0.095, 0.5594], ["O", 0.3246, 0.5766, 0.3025], ["O", 0.175, 0.2848, 0.6424], ["O", 0.8868, 0.5307, 0.5648], ["La", 0.4461, 0.529, 0.7259], ["O", 0.8201, 0.8895, 0.4525], ["O", 0.1766, 0.8094, 0.3392], ["O", 0.0736, 0.3542, 0.8141], ["O", 0.181, 0.3276, 0.3127], ["O", 0.8991, 0.7709, 0.0351], ["P", 0.336, 0.5341, 0.1869], ["P", 0.1606, 0.3483, 0.1817], ["P", 0.2471, 0.0214, 0.0214], ["P", 0.049, 0.7665, 0.3068], ["O", 0.2116, 0.4789, 0.1457], ["O", 0.5454, 0.3312, 0.4405], ["La", 0.0009, 0.5885, 0.0517], ["P", 0.2269, 0.9385, 0.7991], ["O", 0.9397, 0.9522, 0.9176], ["La", 0.3882, 0.1518, 0.7443], ["O", 0.6009, 0.0197, 0.0493], ["La", 0.8044, 0.3836, 0.7063], ["O", 0.2971, 0.3068, 0.8289], ["O", 0.1673, 0.021, 0.4849], ["La", 0.1356, 0.0258, 0.2664], ["O", 0.3398, 0.1013, 0.9706], ["O", 0.5716, 0.695, 0.7193], ["P", 0.3051, 0.6109, 0.9498], ["O", 0.5762, 0.0362, 0.8301], ["O", 0.6348, 0.2449, 0.6457], ["O", 0.5276, 0.2208, 0.1951], ["O", 0.8991, 0.3289, 0.5272], ["O", 0.8036, 0.538, 0.9985], ["O", 0.6519, 0.4714, 0.8391], ["P", 0.8901, 0.8319, 0.908], ["O", 0.9823, 0.1381, 0.3585], ["O", 0.3719, 0.6959, 0.8724], ["O", 0.925, 0.118, 0.1514], ["P", 0.7268, 0.4402, 0.9569], ["P", 0.1868, 0.3585, 0.7488], ["La", 0.0194, 0.1437, 0.5816], ["O", 0.1705, 0.619, 0.9374], ["O", 0.8959, 0.1965, 0.7453], ["O", 0.8237, 0.4855, 0.3665], ["O", 0.3369, 0.0156, 0.3646], ["O", 0.9857, 0.8786, 0.2425], ["P", 0.7488, 0.9999, 0.4245]]}, "run_times": ["r²SCAN and HSE06 on the channel's crystal in our DFT code (4 atoms): 11 s on 16 vCPUs (Intel Xeon).", "melt, quench and vibrations of the glass with PET-MAD, 6 runs (102 atoms): 2,076 to 2,611 s each on 4 vCPUs (AMD EPYC).", "r²SCAN relaxation of the glass in our DFT code, 6 runs (102 atoms): 250 to 768 s each on 16 vCPUs (AMD EPYC, Intel Xeon).", "levels of the glass in our DFT code, once with HSE06 and twice with dielectric-dependent PBE0, 6 runs (102 atoms): 249 to 305 s each on 16 vCPUs (AMD EPYC).", "melt and quench of the insulator on the channel with PET-MAD, 10 runs (285 atoms): 824 to 2,531 s each on 16 vCPUs (AMD EPYC, Intel Xeon).", "r²SCAN relaxation of the stack in our DFT code, 10 runs (375 atoms): 431 to 1,050 s each on 16 vCPUs (AMD EPYC, Intel Xeon)."]}